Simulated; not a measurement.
{"formula": "La3PTe2", "space_group": "P-3m1", "property": "band gap", "method": {"name": "HSE06, without phonons or spin–orbit coupling, but for the values that name the coupling", "program": "dft", "known_error": "In our tests HSE06 closed several narrow gaps, of up to 0.3 eV, and an optical one of 0.75 eV. A zero can also be false where the real crystal has a lower symmetry."}, "notes": ["The calculation keeps the crystal's symmetry, so it could miss a gap that needs orbitals or charges to order, or atoms to pair."], "structure": {"cell": {"a": 4.425, "c": 11.163}, "sites": [["La", "1a", 0, 0, 0], ["La", "2d", "1/3", "2/3", 0.3596], ["P", "1b", 0, 0, 0.5], ["Te", "2d", "1/3", "2/3", 0.8252]], "relaxed_in": "r²SCAN+rVV10", "starting_structure": "a calculated one from the Open Quantum Materials Database"}, "values": {"band_gap_eV": 0.0, "band_gap_with_spin_orbit_eV": 0.0}, "ground_state": {"method": "r²SCAN+rVV10", "program": "dft", "energy_above_hull_meV_per_atom": 11, "band_gap_eV": 0.0, "band_gap_with_spin_orbit_eV": 0.0, "magnetic_order": "none"}, "notes_on_the_results": {"notes": ["When HSE06 is made self-consistent with spin–orbit coupling, there is still no gap.", "The remaining notes are on the crystal's structure and ground state.", "Another structure of this formula, one from Alexandria in space group C2/m, lies 10 meV per atom below the crystal."]}, "run_times": {"this_property": ["HSE06 single point with band energies (6 atoms, 72 k-points, bands at 5 k-points): 81 s on 16 vCPUs (AMD EPYC).", "r²SCAN+SOC single point with band energies (6 atoms, 144 k-points, with a search for the band edges over many further k-points): 14 s on 16 vCPUs (AMD EPYC).", "HSE06+SOC single point (6 atoms, 72 k-points): 2.8 min on 16 vCPUs (AMD EPYC).", "r²SCAN single point, 2 runs (6 atoms): 7 s (50 k-points) and 16 s (605 k-points) on 4 vCPUs (AMD EPYC).", "r²SCAN single point with band energies (6 atoms, 243 k-points, bands at 139 k-points): 21 s on 4 vCPUs (AMD EPYC).", "Together these used 73 vCPU-minutes."]}}